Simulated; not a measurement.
{"formula": "ScRuIrSn", "space_group": "F-43m", "property": "relaxed structure and formation energy", "method": {"name": "r²SCAN", "program": "our DFT code", "known_error": "On alloys and other crystals with few anions or none in our tests, it missed measured formation enthalpies by 0.05 eV per atom and volumes by 1.5% on average. Its competing phases and elements may have used one too. Put on one zero, their energies agreed within 0.13 meV per atom in nine of ten, but about one magnetic run in fifty ended in another state."}, "notes": ["A learned potential took the relaxation's first steps, and DFT finished it. No distortion of lower symmetry was looked for, except any that an order of spins or orbitals brings, so the crystal may be unstable against one.", "The values with spin–orbit coupling rest on a further run, with no atom moved. All the others leave it out. In our tests on six compounds, our DFT code and VASP differed by 0.01 eV per atom on average in the coupling's effect on the formation energy.", "The hull is built from a list of measured and predicted phases of these elements, in the same method. Most of those were relaxed by a learned potential and then loosely by DFT, which in a few left the potential's cell as it was.", "In our tests the cohesive energies of 22 transition metals missed by 0.4 eV per atom on average, and a compound carries its elements' errors in proportion.", "The states at the Fermi level are averaged over about 0.1 eV.", "Our list of phases has no other structure of this formula, so none was compared.", "r²SCAN puts grey tin, the reference for Sn, about 0.1 eV per atom too far below white tin, the metal (against the real difference in Mehl et al., arXiv:2010.07168). So a metal's formation energy can be about 0.1 eV too high for each Sn atom, as our fit to measured intermetallics also finds, with a wide scatter. That changes its energy above the hull only where elemental Sn is a competing phase."], "values": {"formation_energy_eV_per_atom": -0.722, "energy_above_hull_meV_per_atom": 0, "cohesive_energy_eV_per_atom": 5.9, "band_gap_eV": 0.0, "states_at_fermi_level_per_eV_per_atom": 0.09, "unenhanced_sommerfeld_coefficient_mJ_per_K2_per_mol_of_atoms": 0.21, "density_g_per_cm3": 11.66, "volume_Å3_per_atom": 16.27, "magnetic_order": "none", "formation_energy_with_spin_orbit_eV_per_atom": -0.707, "band_gap_with_spin_orbit_eV": 0.0, "states_at_fermi_level_with_spin_orbit_per_eV_per_atom": 0.1, "dimensions_of_bonding": 3, "is_polar": false, "nearest_neighbours_Å": {"Ru–Sn": 2.76, "Sc–Ir": 2.76, "Sc–Ru": 2.76}, "neighbours": {"Sc": "4 Ir at 2.76 Å, 4 Ru at 2.76 Å and 6 Sn at 3.19 Å", "Ru": "4 Sc at 2.76 Å, 4 Sn at 2.76 Å and 6 Ir at 3.19 Å", "Ir": "4 Sc at 2.76 Å, 4 Sn at 2.76 Å and 6 Ru at 3.19 Å", "Sn": "4 Ru at 2.76 Å, 4 Ir at 2.76 Å and 6 Sc at 3.19 Å"}, "lowest_mixture_of_other_formulas": [{"formula": "Sc2Ir3Sn2", "space_group": "R3m", "share_of_atoms": 0.438, "formation_energy_eV_per_atom": -0.841, "structure_is_by_analogy": true}, {"formula": "ScRu3Sn2", "space_group": "P-3m1", "share_of_atoms": 0.375, "formation_energy_eV_per_atom": -0.445, "structure_is_by_analogy": true}, {"formula": "ScIr", "space_group": "Pm-3m", "share_of_atoms": 0.125, "formation_energy_eV_per_atom": -1.122, "structure_is_from": "the Materials Project"}, {"formula": "Ru", "share_of_atoms": 0.062}], "energy_above_that_mixture_meV_per_atom": -47}, "structure": {"cell": {"a": 6.385}, "sites": [["Sc", "4a", 0, 0, 0], ["Ru", "4c", 0.25, 0.25, 0.25], ["Ir", "4d", 0.75, 0.75, 0.75], ["Sn", "4b", 0.5, 0.5, 0.5]], "relaxed_in": "r²SCAN", "before_relaxation": {"source": "a calculated one from the Open Quantum Materials Database", "space_group": "F-43m", "cell": {"a": 6.432}, "sites": [["Sc", "4a", 0, 0, 0], ["Ru", "4c", 0.25, 0.25, 0.25], ["Ir", "4d", 0.75, 0.75, 0.75], ["Sn", "4b", 0.5, 0.5, 0.5]]}}, "notes_on_the_results": {"notes": ["The formation energy is relative to hcp Sc (ferromagnetic in r²SCAN, unlike the real metal; the moments lower it by about 40 meV per atom), hcp Ru, fcc Ir and grey Sn.", "The relaxed crystal is itself among the listed phases, one from Alexandria.", "No lower state came from starting with parallel spins.", "It has no gap, as the valence and conduction bands overlap, by at least 0.48 eV.", "With spin–orbit coupling it has no gap, as the valence and conduction bands overlap by at least 0.14 eV. Without it there is none, as they overlap by at least 0.48 eV. The two overlaps come from different k-points, so a change in them needn't all be the coupling's."]}, "run_times": {"relaxation_and_ground_state": ["The learned potential PET-MAD, first guess at the structure, which DFT may not use (4 atoms): 16 s on 4 vCPUs (AMD EPYC).", "Our DFT code, r²SCAN single point, 4 runs (4 atoms): from 5 s (8×8×8 k-mesh, light settings) to 9 s (8×8×8 k-mesh, spin-polarised, light settings) on 4 vCPUs (AMD EPYC), summing to 27 s.", "Our DFT code, r²SCAN relaxation, 2 runs (4 atoms): 7 s (8×8×8 k-mesh, 4 steps) and 15 s (15×15×15 k-mesh, 3 steps) on 4 vCPUs (AMD EPYC).", "Our DFT code, r²SCAN single point with band energies, 3 runs (4 atoms, 9×9×9 k-mesh): from 8 s (bands at 11 k-points) to 18 s (bands at 376 k-points) on 4 vCPUs (AMD EPYC), summing to 37 s.", "Our DFT code, r²SCAN single point with density of states (4 atoms, 13×13×13 k-mesh): 11 s on 4 vCPUs (AMD EPYC).", "Our DFT code, r²SCAN+SOC single point with density of states (4 atoms, 13×13×13 k-mesh): 13 s on 16 vCPUs (AMD EPYC).", "Our DFT code, r²SCAN+SOC single point with band energies (4 atoms, 13×13×13 k-mesh, bands at 7 k-points): 30 s on 4 vCPUs (AMD EPYC).", "Together these used 13 vCPU-minutes."]}}